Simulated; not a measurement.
{"formula": "Nb3CrMn8", "space_group": "Cm", "property": "plasma frequency and Fermi velocity", "method": {"name": "r²SCAN", "program": "The DFT code and BoltzTraP2 26.3.1", "known_error": "In our tests on 28 metals, its plasma frequencies missed the measured ones by 13% in the median and were mostly too high, most of all in the magnets Fe and FeSn, at 1.7 and 2.6 times the measured."}, "notes": ["BoltzTraP2 interpolated the bands from 860 irreducible k-points. The sums over the Fermi surface are at 300 K, without spin–orbit coupling. The plasma frequency is Drude's, unscreened. All electrons are taken to have one mean free path λ, which isn't calculated. Correlations that make electrons heavier are left out.", "These are the figures of the magnetic order that is given, and can change much with that order.", "The remaining notes are on the crystal's structure and ground state.", "r²SCAN puts the magnetic metals Cr, Fe and Co too low in energy beside many of their compounds, so one that has been made can seem unstable, most of all where that element is among its competing phases.", "r²SCAN can give a metal moments that are too large, or that the real one lacks, and can choose the wrong order.", "r²SCAN's large moments on Mn made several metals' volumes over 5% too large in our tests."], "caution": "The crystal's structure or ground state is in some doubt; see the notes after the results.", "values": {"plasma_frequency_eV": 1.82, "rms_fermi_velocity_1e5_m_per_s": 1.78, "resistivity_times_mean_free_path_1e-16_ohm_m2": 29.0, "lowest_plasma_frequency_eV": 1.48, "highest_plasma_frequency_eV": 1.97, "resistivity_times_mean_free_path_along_best_axis_1e-16_ohm_m2": 25.2, "resistivity_times_mean_free_path_along_worst_axis_1e-16_ohm_m2": 40.3, "spin_polarisation_of_current_percent": -27}, "structure": {"cell": {"a": 8.425, "b": 5.077, "c": 8.605, "beta": 108.24}, "sites": [["Nb", "2a", 0, 0, 0], ["Nb", "2a", 0.105, 0, 0.3735], ["Nb", "2a", 0.4734, 0, 0.5009], ["Cr", "2a", 0.6287, 0, 0.8726], ["Mn", "2a", 0.0518, 0, 0.6932], ["Mn", "2a", 0.3176, 0, 0.9358], ["Mn", "2a", 0.5534, 0, 0.1926], ["Mn", "2a", 0.7955, 0, 0.4432], ["Mn", "4b", 0.2996, 0.2497, 0.6881], ["Mn", "4b", 0.3002, 0.2506, 0.1875]], "relaxed_in": "r²SCAN", "starting_structure": "a calculated one from the Alexandria database"}, "ground_state": {"method": "r²SCAN", "program": "dft", "energy_above_hull_meV_per_atom": 83, "magnetic_order": "ferrimagnetic", "kind_of_order_is_decided_in_this_method": false}, "notes_on_the_results": {"notes": ["The plasma frequency is 1.97 eV along b, 1.96 at 5° from a and 1.48 at 5° from the normal to the ab plane, with a root mean square of 1.82.", "The resistivity times λ is 25.2 × 10⁻¹⁶ Ω m² at 2° from a, 25.6 along b and 40.3 at 2° from the normal to the ab plane, with a harmonic mean of 29.0.", "The mean plasma frequency is 1.10 eV for the majority spin and 1.45 eV for the minority spin, which add in squares. In these sums the two spins have 0.33 and 0.25 states per eV and atom, with root-mean-square velocities of 1.42 and 2.16 × 10⁵ m/s. With one relaxation time, the current's spin polarisation is 27%, in favour of the minority spin.", "The remaining notes are on the crystal's structure and ground state.", "The crystal's relaxation began in space group R3m with 12 atoms in the primitive cell, and didn't keep that symmetry.", "The magnetic order is undecided, since the lowest states are too close to rank with confidence."]}, "run_times": {"this_property": ["r²SCAN single point with band energies, 6 runs (12 atoms, 500 k-points, spin-polarised): from 44 s (bands at 132 k-points) to 2.4 min (bands at 430 k-points) on 16 vCPUs, summing to 8.1 min.", "BoltzTraP2, band interpolation and Boltzmann transport, 3 runs (12 atoms): from 5 s (15 bands, 326 irreducible k-points) to 10 s (16 bands, 860 irreducible k-points) on 4 vCPUs (AMD EPYC), summing to 21 s.", "Together these used 2.2 vCPU-hours."]}}